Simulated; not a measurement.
{"formula": "NaAg5F8", "space_group": "C2", "property": "Bader charges", "method": {"name": "r²SCAN, with Bader's analysis of the density", "program": "our DFT code", "known_error": "In our tests on over 100 crystals, our DFT code's and VASP's mean charges of an element differed by 0.01 e in the median, and by about 0.3 e at most, in perchlorates, where our DFT code's match a calculation with all the electrons."}, "notes": ["Sites are numbered by element in the order of the structure's list, and are given only where an element's atoms differ by 0.05 e or more.", "A Bader charge is not an oxidation state: in a salt it's usually smaller, and in an alloy it also counts how the atoms share the space.", "Our own script averages the atoms' charges, and gives any maximum of the density on a bond between two like atoms of a non-metal or metalloid to those atoms.", "The remaining notes are on the crystal's structure and ground state.", "r²SCAN can choose the wrong magnetic order, or give one to a crystal that really has none."], "caution": "The crystal's structure or ground state is in some doubt; see the notes after the results.", "values": {"mean_charges_e": {"Na": 0.91, "Ag": 0.97, "F": -0.72}, "charges_of_unlike_sites_e": {"Ag1": 0.8, "Ag2": 1.17, "Ag3": 0.84}, "mean_basin_volumes_Å3": {"Na": 7.9, "Ag": 16.0, "F": 12.2}}, "structure": {"cell": {"a": 9.962, "b": 6.89, "c": 6.957, "beta": 129.02}, "sites": [["Na", "2a", 0, 0, 0], ["Ag", "2b", 0, 0.1627, 0.5], ["Ag", "4c", 0.1368, 0.5803, 0.8944], ["Ag", "4c", 0.241, 0.8415, 0.5693], ["F", "4c", 0.0655, 0.2744, 0.8646], ["F", "4c", 0.0822, 0.8821, 0.7763], ["F", "4c", 0.1624, 0.6443, 0.219], ["F", "4c", 0.1987, 0.5282, 0.6561]], "relaxed_in": "r²SCAN", "starting_structure": "a calculated one from the Alexandria database"}, "ground_state": {"method": "r²SCAN", "program": "our DFT code", "energy_above_hull_meV_per_atom": 12, "magnetic_order": "antiferromagnetic", "kind_of_order_is_decided_in_this_method": false}, "notes_on_the_results": {"notes": ["The remaining notes are on the crystal's structure and ground state.", "The crystal's relaxation began in space group I-4 with 14 atoms in the primitive cell, and didn't keep that symmetry.", "The magnetic order is undecided, since a start with parallel spins from this structure ends lower.", "Against the structure on which the magnetic orders were first compared, the lowest one's relaxation strains the crystal by up to 8.9% and shifts atoms by up to 0.32 Å.", "Relaxed from the crystal's structure, a start with parallel spins ends as low or lower, so the magnetic order is in doubt.", "Without a U, the gap in r²SCAN of a compound with moments on an open d shell can be several times too narrow."]}, "run_times": {"this_property": ["Our DFT code, r²SCAN single point with Bader charges (14 atoms, 500 k-points, spin-polarised): 96 s on 16 vCPUs (AMD EPYC)."]}}